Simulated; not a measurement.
{"formula": "Sr2AuSn", "space_group": "P2_1/m", "property": "plasma frequency and Fermi velocity", "method": {"name": "r²SCAN", "program": "The DFT code and BoltzTraP2 26.3.1", "known_error": "In our tests on 28 metals, its plasma frequencies missed the measured ones by 13% in the median and were mostly too high, most of all in the magnets Fe and FeSn, at 1.7 and 2.6 times the measured."}, "notes": ["BoltzTraP2 interpolated the bands from 248 irreducible k-points. The sums over the Fermi surface are at 300 K, without spin–orbit coupling. The plasma frequency is Drude's, unscreened. All electrons are taken to have one mean free path λ, which isn't calculated. Correlations that make electrons heavier are left out."], "values": {"plasma_frequency_eV": 2.33, "rms_fermi_velocity_1e5_m_per_s": 3.43, "resistivity_times_mean_free_path_1e-16_ohm_m2": 33.0, "lowest_plasma_frequency_eV": 1.25, "highest_plasma_frequency_eV": 3.28, "resistivity_times_mean_free_path_along_best_axis_1e-16_ohm_m2": 17.7, "resistivity_times_mean_free_path_along_worst_axis_1e-16_ohm_m2": 92.6}, "structure": {"cell": {"a": 6.322, "b": 4.818, "c": 9.033, "beta": 109.52}, "sites": [["Sr", "2e", 0.1991, 0.25, 0.4225], ["Sr", "2e", 0.7222, 0.25, 0.9357], ["Au", "2e", 0.1619, 0.25, 0.7852], ["Sn", "2e", 0.6379, 0.25, 0.2863]], "relaxed_in": "r²SCAN", "starting_structure": "a calculated one from the Alexandria database"}, "ground_state": {"method": "r²SCAN", "program": "dft", "energy_above_hull_meV_per_atom": 54, "magnetic_order": "none"}, "notes_on_the_results": {"notes": ["The plasma frequency is 3.28 eV along b, 1.98 at 7° from a and 1.25 at 7° from the normal to the ab plane, with a root mean square of 2.33. On their own k-mesh, these sums have 0.57 states per eV and atom at the Fermi level.", "The resistivity times λ is 17.7 × 10⁻¹⁶ Ω m² along b, 42.2 at 9° from a and 92.6 at 9° from the normal to the ab plane, with a harmonic mean of 33.0."]}, "run_times": {"this_property": ["r²SCAN single point with band energies, 3 runs (8 atoms, 200 k-points): from 15 s (bands at 84 k-points) to 22 s (bands at 320 k-points) on 16 vCPUs (Intel Xeon), summing to 55 s.", "BoltzTraP2, band interpolation and Boltzmann transport, 2 runs (8 atoms, 5 bands): 2 s (84 irreducible k-points) and 2 s (248 irreducible k-points) on 4 vCPUs (Intel Xeon).", "Together these used 15 vCPU-minutes."]}}